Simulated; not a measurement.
{"formula": "Ca2Cu5Zn5", "space_group": "Pmmm", "property": "relaxed structure and formation energy", "method": {"name": "r²SCAN", "program": "dft", "known_error": "On alloys and other crystals with few anions or none in our tests, it missed measured formation enthalpies by 0.05 eV per atom and volumes by 1.5% on average. Its competing phases and elements may have used any of our builds. Put on one zero, their energies agreed within 0.13 meV per atom in nine of ten, but about one magnetic run in fifty ended in another state."}, "notes": ["A learned potential took the relaxation's first steps, and DFT finished it. No distortion of lower symmetry was looked for, except any that an order of spins or orbitals brings, so the crystal may be unstable against one.", "The hull is built from a list of measured and predicted phases of these elements, in the same method. Most of those were relaxed by a learned potential and then loosely by DFT, which in a few left the potential's cell as it was.", "In our tests the cohesive energies of 22 transition metals missed by 0.4 eV per atom on average, and a compound carries its elements' errors in proportion.", "The states at the Fermi level are averaged over about 0.1 eV.", "A label such as Ca1 counts that element's sites, in the structure's order.", "The formation energy is relative to fcc Ca, fcc Cu and hcp Zn.", "Our list of phases has no other structure of this formula, so none was compared."], "values": {"formation_energy_eV_per_atom": -0.22, "energy_above_hull_meV_per_atom": 0, "cohesive_energy_eV_per_atom": 2.8, "band_gap_eV": 0.0, "states_at_fermi_level_per_eV_per_atom": 0.4, "unenhanced_sommerfeld_coefficient_mJ_per_K2_per_mol_of_atoms": 0.95, "density_g_per_cm3": 6.33, "volume_Å3_per_atom": 15.85, "magnetic_order": "none", "dimensions_of_bonding": 3, "is_polar": false, "nearest_neighbours_Å": {"Cu–Cu": 2.51, "Cu–Zn": 2.52, "Ca–Cu": 2.99}, "neighbours": {"Ca1": "6 Cu (4 at 3.00 and 2 at 3.02 Å) and 12 Zn (4 at 3.31 and 8 at 3.32 Å)", "Ca2": "10 Cu (6 at 2.99 and 4 at 3.31 Å) and 8 Zn at 3.27 Å", "Cu1": "4 Cu at 2.51 Å, 4 Zn at 2.55 Å and 4 Ca at 3.31 Å [icosahedron]", "Cu2": "5 Cu (2 at 2.51, 1 at 2.92 and 2 at 3.02 Å), 4 Zn at 2.53 Å and 3 Ca (2 at 2.99 and 1 at 3.02 Å)", "Cu3": "6 Zn (2 at 2.52 and 4 at 2.55 Å), 3 Cu (1 at 2.97 and 2 at 3.02 Å) and 3 Ca (1 at 2.99 and 2 at 3.00 Å)", "Zn1": "4 Cu at 2.52 Å, 4 Zn at 2.63 Å and 4 Ca at 3.31 Å [icosahedron]", "Zn2": "5 Cu (2 at 2.53 and 3 at 2.55 Å), 3 Zn (1 at 2.60, 1 at 2.62 and 1 at 2.63 Å) and 4 Ca (2 at 3.27 and 2 at 3.32 Å) [icosahedron]"}, "lowest_mixture_of_other_formulas": [{"formula": "CaCu2Zn3", "space_group": "P6/mmm", "share_of_atoms": 0.667, "formation_energy_eV_per_atom": -0.239, "structure_is_from": "Alexandria"}, {"formula": "Ca2Cu7Zn3", "space_group": "P2/m", "share_of_atoms": 0.333, "formation_energy_eV_per_atom": -0.181, "structure_is_by_analogy": true}], "energy_above_that_mixture_meV_per_atom": 0}, "structure": {"cell": {"a": 4.074, "b": 5.217, "c": 8.95}, "sites": [["Ca", "1a", 0, 0, 0], ["Ca", "1g", 0, 0.5, 0.5], ["Cu", "1d", 0.5, 0, 0.5], ["Cu", "2q", 0, 0, 0.337], ["Cu", "2r", 0, 0.5, 0.1662], ["Zn", "1f", 0.5, 0.5, 0], ["Zn", "4v", 0.5, 0.249, 0.2549]], "relaxed_in": "r²SCAN", "before_relaxation": {"source": "a calculated one from the Alexandria database", "space_group": "Pmmm", "cell": {"a": 4.156, "b": 5.244, "c": 9.083}, "sites": [["Ca", "1a", 0, 0, 0], ["Ca", "1g", 0, 0.5, 0.5], ["Cu", "1d", 0.5, 0, 0.5], ["Cu", "2q", 0, 0, 0.337], ["Cu", "2r", 0, 0.5, 0.1658], ["Zn", "1f", 0.5, 0.5, 0], ["Zn", "4v", 0.5, 0.2491, 0.2559]]}}, "notes_on_the_results": {"notes": ["The relaxed crystal is itself among the listed phases, one from Alexandria.", "No lower state came from starting with parallel spins."]}, "run_times": {"relaxation_and_ground_state": ["The learned potential PET-MAD, first guess at the structure, which DFT may not use (12 atoms): 10 s on 4 vCPUs (Intel Xeon).", "r²SCAN single point, 5 runs (12 atoms): from 17 s (48 k-points, spin-polarised) to 39 s (448 k-points) on 4 vCPUs (AMD EPYC), summing to 2.2 min.", "r²SCAN relaxation, 2 runs (12 atoms, 4 steps): 11 s (210 k-points) and 20 s (448 k-points) on 16 vCPUs (AMD EPYC).", "r²SCAN single point with band energies (12 atoms, 252 k-points, bands at 225 k-points): 12 s on 16 vCPUs (AMD EPYC).", "Together these used 21 vCPU-minutes."]}}